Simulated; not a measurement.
{"title": "Solution and diffusion of O in amorphous Cu₅₀Zr₅₀", "host": "amorphous Cu₅₀Zr₅₀", "guest": "O", "method": "Plane-wave PAW DFT in VASP 6.6.1, as means over periodic cells of 100 to 120 atoms that learned potentials quenched. The learned potential PET-MAD-S 1.6 mapped the guest's sites and hops. r²SCAN chose among them, and relaxed the lowest site and the highest saddle. PBEsol and RPBE are single points on those structures, scaled to their own volumes of the host, and may themselves prefer others. The searches, relaxations and vibrations used 400 eV, the k-point (¼, ¼, ¼), Gaussian smearing of 0.15 eV and, for most elements, cheaper PAW files. The final single points used 500 eV, a shifted 2×2×2 mesh and smearing of 0.1 eV, extrapolated to none, with the files O_GW_new, Cu_GW, Zr_sv. Atoms were moved without spin. r²SCAN's final run was repeated from starting moments for the glass alone, and for another structure if that or a rough test of its own gained over 0.01 eV. The lower counts, and the other methods have no spin. r²SCAN favours moments, so a few μB in a cell needn't mean that the real glass is magnetic. The potential's own forces on the glass alone were subtracted from it, and we added weak springs against the glass's rearrangements, which it puts too low. Sites and tops were ranked by DFT's single points, less the potential's estimate of their further relaxation, and it also chose the steps of DFT's relaxations. The highest saddle was converged on DFT's forces, has a negative curvature along its mode, and was relaxed to both sides. The energies of the other sites and tops are r²SCAN's single points at structures that the potential relaxed, and so are too high, and can lie over the converged saddle. The chain's neighbours and jumps are all the potential's, and its sample of places is spread evenly over the potential's ranking.", "lab_check": "This sort of case hasn't been checked against measurements. For H in metallic glasses, the same calculation mostly gave barriers that were too high, by 30 to 80%, and too low a D.", "known_errors": "Six cells with H, O or F were repeated in r²SCAN in four ways: on a 3×3×3 mesh, at 600 eV with more exact PAW files, relaxed on the final settings, and in a second program (our DFT code). The activation energy of diffusion moved by at most 0.08 eV or 6%, and the solution energy by at most 0.03 eV or 14% for H, and 0.11 eV or 3% for O and F. The search can err by more. A harder map, from another seed, changed neither energy in three cells with H. In six with O or F it left the solution energy alone, and changed the activation energy by −7 to +3%, or once by −13% through a fall of the glass's own. In three with Cl it moved the solution energy by −0.9 to +0.2 eV (up to 70%), and the activation energy by −8 to +39%. Relaxing four more sites in DFT gave a lower total energy in 2 of 12 cells with O or F, by 8 and 24% of the activation energy, perhaps through falls of the glass's own. No other guest had these tests. They came before a further search, with the guest in each host atom's place, which a cell names if it had it. Between the cells of one glass, the activation energy of diffusion has a standard deviation of about 15%. The solution energy's is 0.06 eV for H in alloys and 0.2 eV in nitrides and carbides (of a typical 0.4 eV), 0.2 to 0.3 eV for N, O and F (about 10%), 0.3 to 0.4 eV for B, C and Cl (35 to 50%), and 0.2, 0.45 and 0.7 eV for He, S and Ar (about 20%). Br's is 0.7 eV, as large as its typical value. A smaller difference between two hosts may be chance.", "the_host": {"cells": "3 periodic cells with no surface, chosen from four or five for a low energy and no strong Bragg peak, though so small a cell can be partly ordered or demixed. Learned potentials quenched them from the melt (NEP89, under 1 GPa, at about 1 and 6 K/ps). The learned PET-MAD-S 1.6 annealed each briefly and kept whichever of 530 or more local disturbances, swaps of unlike atoms among them, lowered it, and r²SCAN relaxed it to about zero stress, in our DFT code, which also gave its density and modulus. Such a glass can still settle further, and a deposited film can be more porous, less pure or crystalline.", "atoms_in_a_cell": {"Cu": 50, "Zr": 50}, "density_g_cm3": 7.39, "rough_bulk_modulus_GPa": 120.0}, "definitions": "The guest is one added, neutral atom in a cell of fixed size. No atom is taken out, so a slow reaction with the film could end lower. Its solution energy is that of the lowest site found, over the glass and one atom's share of triplet O₂ gas, in the same method. The activation energy of permeation is that of the highest saddle on the lowest chain of hops found that repeats without end, in whichever direction is easiest, from the same zero, and can be negative. That of diffusion is the difference of the two. Both are for a dilute guest that has found the lowest site, with no pores, surfaces or other guests, and none of the three includes vibrations. A chain restores the glass once in each period, so any easier way that leaves it changed, as by trading places with its atoms, is missed. Sites at which the potential shows that the glass has had a fall of its own aren't used. Where DFT still finds that the glass's moves at the site or the saddle lower it without the guest, that energy counts from the lower glass. The guest's own damage can hide such a fall, and none is taken out of the total energies of the chain and the other places. Vibrations are the guest's own, harmonic, with the host held, and at the saddle the two highest count. All three can be real there, since the unstable mode also moves the host. A zero-point term is to be added to its energy. D can be off by several orders of magnitude, and by most when cold. It's the chain's mean squared jump times the quantum harmonic rate from the lowest site over the highest saddle, with no tunnelling, no other sites filled and no other saddles. Its mean over the cells is geometric. A partial volume comes from the rise in pressure and the host's rough bulk modulus, and so does the estimated change at a relaxed volume, which isn't included in any value. Neighbours are at most 15% farther than the nearest atom, or 28% once each distance is divided by the sum of the two covalent radii. atoms_near gives the x, y and z from the guest, in Å, of the atoms within 3.4 Å. Charges are Bader's.", "means_over_the_cells": {"solution_energy_eV": {"r²SCAN": -5.85, "PBEsol": -5.69, "RPBE": -4.95}, "activation_energy_of_permeation_eV": {"r²SCAN": -3.98, "PBEsol": -3.78, "RPBE": -3.36}, "activation_energy_of_diffusion_eV": {"r²SCAN": 1.88, "PBEsol": 1.91, "RPBE": 1.58}, "zero-point_terms_eV": {"r²SCAN": {"solution_energy": 0.02, "activation_energy_of_permeation": 0.01, "activation_energy_of_diffusion": -0.01}}, "log10_of_D_in_m²_per_s": {"25 °C": {"r²SCAN": -38.5, "PBEsol": -39.0, "RPBE": -33.5, "spread": 5.5}, "100 °C": {"r²SCAN": -32.1, "PBEsol": -32.5, "RPBE": -28.1, "spread": 4.4}, "400 °C": {"r²SCAN": -20.8, "PBEsol": -21.0, "RPBE": -18.6, "spread": 2.4}}, "log10_of_the_ideal_gas's_pressure_in_bar_that_half_fills_the_lowest_site": {"25 °C": {"r²SCAN": -188.7, "PBEsol": -183.1, "RPBE": -158.1, "spread": 30.6}, "100 °C": {"r²SCAN": -148.9, "PBEsol": -144.5, "RPBE": -124.5, "spread": 24.4}, "400 °C": {"r²SCAN": -78.6, "PBEsol": -76.2, "RPBE": -65.1, "spread": 13.5}}}, "methods_agree_on_the_sign_of": {"solution_energy": true, "activation_energy_of_permeation": true}, "methods'_spread_as_a_%_of_the_activation_energy_of_diffusion": 17, "by_cell": {"cell 1": {"search": "On the potential, 220 starts, 100 shakes of the lower sites and 320 rough paths gave sites at 137 places over 1 Å apart, and 28 saddles. No saddles were found to join 5 of the paths that were refined, which count by their highest points. In its further search for the lowest site, 984 starts had the guest in a host atom's place, and that atom in a hole beside it.", "solution_energy_eV": {"r²SCAN": -5.88, "PBEsol": -5.68, "RPBE": -4.96}, "activation_energy_of_permeation_eV": {"r²SCAN": -4.13, "PBEsol": -4.08, "RPBE": -3.55}, "activation_energy_of_diffusion_eV": {"r²SCAN": 1.75, "PBEsol": 1.59, "RPBE": 1.42}, "r²SCAN": {"lowest_site": {"neighbours_Å": "Zr 2.18, Zr 2.23, Zr 2.28, Zr 2.34, Zr 2.36, Zr 2.49", "charge_e": -1.48, "cell's_moment_μB": {"with_the_guest": 0.0, "glass_alone": 0.0}, "wavenumbers_per_cm": "287, 351, 443", "partial_volume_Å³": 0.8, "estimated_change_at_a_relaxed_volume_eV": 0.0, "host's_largest_move_Å": "Zr 0.33", "without_the_guest": "the glass relaxes back", "atoms_near": "Zr -1.75 0.09 -1.29; Zr 1.96 0.07 1.05; Zr -0.93 1.34 1.60; Zr -0.59 -1.89 1.26; Zr 1.09 -1.34 -1.61; Zr 0.58 2.27 -0.83"}, "highest_saddle": {"neighbours_Å": "Zr 2.11, Zr 2.13, Cu 2.17, Zr 2.28, Zr 2.38", "charge_e": -1.39, "cell's_moment_μB": {"with_the_guest": 0.0, "glass_alone": 0.0}, "wavenumbers_per_cm": "134, 239, 462", "partial_volume_Å³": 4.5, "estimated_change_at_a_relaxed_volume_eV": 0.0, "host's_largest_move_Å": "Zr 0.49", "without_the_guest": "the glass relaxes back", "atoms_near": "Zr -0.85 -0.52 -1.87; Zr 1.81 0.85 0.73; Cu -0.49 -0.12 2.11; Zr -0.98 2.05 0.22; Zr 1.00 -2.15 0.13; Cu -2.69 -0.16 0.70; Zr 0.86 2.00 -2.45"}, "total_energies_over_the_lowest_site's_on_the_searches'_settings_eV": {"an_even_sample_of_the_places": [["5 Zr", 0.65], ["4 Zr", 0.83], ["4 Zr", 1.13], ["1 Cu, 4 Zr", 1.47], ["2 Cu, 4 Zr", 1.57], ["1 Cu, 3 Zr", 1.73], ["2 Cu, 4 Zr", 2.08], ["2 Cu, 4 Zr", 2.35], ["3 Cu, 3 Zr", 2.42], ["2 Cu, 3 Zr", 2.97]], "one_period_of_the_chain": [{"from": "1 Cu, 5 Zr", "site_eV": 1.09, "jump_Å": 2.8, "through": "1 Cu, 4 Zr", "converged_saddle_eV": 1.68}, {"from": "4 Zr", "site_eV": 0.67, "jump_Å": 2.0, "through": "4 Zr", "top_eV": 1.24}, {"from": "6 Zr", "site_eV": 0.3, "jump_Å": 1.8, "through": "4 Zr", "top_eV": 1.13}, {"from": "4 Zr", "site_eV": 0.97, "jump_Å": 1.5, "through": "4 Zr", "top_eV": 1.25}, {"from": "4 Zr", "site_eV": 1.25, "jump_Å": 0.7, "through": "4 Zr", "top_eV": 1.16}, {"from": "5 Zr", "site_eV": 1.11, "jump_Å": 1.5, "through": "4 Zr", "top_eV": 1.14}, {"from": "6 Zr", "site_eV": 0.88, "jump_Å": 1.2, "through": "4 Zr", "top_eV": 0.88}, {"from": "4 Zr", "site_eV": 0.62, "jump_Å": 1.1, "through": "4 Zr", "top_eV": 0.94}, {"from": "4 Zr", "site_eV": 0.96, "jump_Å": 0.9, "through": "4 Zr", "top_eV": 1.14}, {"from": "1 Cu, 5 Zr", "site_eV": 1.08, "jump_Å": 1.4, "through": "4 Zr", "top_eV": 1.36}, {"from": "5 Zr", "site_eV": 0.69, "jump_Å": 3.1, "through": "3 Zr", "rough_path's_top_eV": 1.26}, {"from": "6 Zr", "site_eV": 0.69, "jump_Å": 1.8, "through": "4 Zr", "top_eV": 1.15}, {"from": "4 Zr", "site_eV": 0.85, "jump_Å": 1.1, "through": "5 Zr", "top_eV": 1.1}, {"from": "6 Zr", "site_eV": 1.09, "jump_Å": 1.1, "through": "4 Zr", "top_eV": 1.07}, {"from": "4 Zr", "site_eV": 0.8, "jump_Å": 2.4, "through": "4 Zr", "rough_path's_top_eV": 1.57}, {"from": "4 Zr", "site_eV": 0.56, "jump_Å": 2.0, "through": "1 Cu, 3 Zr", "top_eV": 1.69}]}}}, "cell 2": {"search": "On the potential, 220 starts, 100 shakes of the lower sites and 372 rough paths gave sites at 144 places over 1 Å apart, and 64 saddles. No saddles were found to join 8 of the paths that were refined, which count by their highest points. In its further search for the lowest site, 989 starts had the guest in a host atom's place, and that atom in a hole beside it.", "solution_energy_eV": {"r²SCAN": -5.83, "PBEsol": -5.69, "RPBE": -4.94}, "activation_energy_of_permeation_eV": {"r²SCAN": -3.85, "PBEsol": -3.59, "RPBE": -3.27}, "activation_energy_of_diffusion_eV": {"r²SCAN": 1.98, "PBEsol": 2.1, "RPBE": 1.66}, "r²SCAN": {"lowest_site": {"neighbours_Å": "Zr 2.26, Zr 2.26, Zr 2.30, Zr 2.34, Zr 2.37, Zr 2.40", "charge_e": -1.48, "cell's_moment_μB": {"with_the_guest": 1.25, "glass_alone": 2.69}, "wavenumbers_per_cm": "313, 341, 369", "partial_volume_Å³": -1.2, "estimated_change_at_a_relaxed_volume_eV": 0.0, "host's_largest_move_Å": "Cu 2.41", "without_the_guest": "the glass relaxes to another state, at +0.18 eV on the searches' settings", "atoms_near": "Zr 1.93 0.87 0.79; Zr -1.98 -0.82 -0.71; Zr -0.33 1.65 -1.57; Zr 0.09 -1.90 1.37; Zr -1.03 1.30 1.69; Zr 1.19 -1.45 -1.49"}, "highest_saddle": {"neighbours_Å": "Zr 1.98, Zr 2.03, Zr 2.05", "charge_e": -1.35, "cell's_moment_μB": {"with_the_guest": 0.0, "glass_alone": 2.69}, "wavenumbers_per_cm": "221i, 508, 553", "partial_volume_Å³": 9.6, "estimated_change_at_a_relaxed_volume_eV": -0.01, "host's_largest_move_Å": "Cu 0.51", "without_the_guest": "the glass relaxes back", "atoms_near": "Zr -1.85 -0.66 0.20; Zr -0.01 1.99 -0.36; Zr 1.53 -1.37 -0.04; Cu 2.15 0.99 1.63; Cu -2.02 -0.20 -2.38; Zr 0.74 -0.07 -3.04; Zr 0.19 -1.99 2.60; Cu 2.54 1.92 -0.78; Cu -0.83 -3.22 0.42"}, "total_energies_over_the_lowest_site's_on_the_searches'_settings_eV": {"an_even_sample_of_the_places": [["5 Zr", 0.71], ["5 Zr", 1.07], ["5 Zr", 1.17], ["1 Cu, 5 Zr", 1.4], ["1 Cu, 4 Zr", 1.75], ["1 Cu, 4 Zr", 2.1], ["1 Cu, 3 Zr", 1.89], ["1 Cu, 4 Zr", 2.23], ["3 Cu, 3 Zr", 2.63], ["2 Cu, 2 Zr", 2.9]], "one_period_of_the_chain": [{"from": "5 Zr", "site_eV": 0.71, "jump_Å": 2.3, "through": "3 Zr", "converged_saddle_eV": 2.01}, {"from": "1 Cu, 5 Zr", "site_eV": 0.73, "jump_Å": 2.1, "through": "3 Zr", "top_eV": 1.88}, {"from": "4 Zr", "site_eV": 0.95, "jump_Å": 2.1, "through": "4 Zr", "top_eV": 1.35}, {"from": "4 Zr", "site_eV": 0.75, "jump_Å": 0.5, "saddle": "none on the potential"}, {"from": "4 Zr", "site_eV": 1.06, "jump_Å": 2.7, "through": "4 Zr", "rough_path's_top_eV": 1.45}, {"from": "4 Zr", "site_eV": 0.97, "jump_Å": 1.8, "through": "3 Zr", "top_eV": 1.96}, {"from": "1 Cu, 4 Zr", "site_eV": 1.57, "jump_Å": 2.3, "through": "1 Cu, 4 Zr", "top_eV": 1.87}, {"from": "1 Cu, 4 Zr", "site_eV": 1.05, "jump_Å": 1.8, "through": "5 Zr", "top_eV": 1.59}, {"from": "5 Zr", "site_eV": 0.72, "jump_Å": 2.0, "through": "3 Zr", "top_eV": 1.86}, {"from": "4 Zr", "site_eV": 0.91, "jump_Å": 0.9, "through": "4 Zr", "top_eV": 1.55}, {"from": "1 Cu, 5 Zr", "site_eV": 1.56, "jump_Å": 0.9, "through": "4 Zr", "top_eV": 1.63}, {"from": "1 Cu, 4 Zr", "site_eV": 1.45, "jump_Å": 0.4, "through": "1 Cu, 4 Zr", "top_eV": 1.39}, {"from": "1 Cu, 5 Zr", "site_eV": 1.12, "jump_Å": 0.1, "saddle": "none on the potential"}, {"from": "5 Zr", "site_eV": 1.17, "jump_Å": 1.2, "through": "4 Zr", "top_eV": 1.58}, {"from": "5 Zr", "site_eV": 1.55, "jump_Å": 1.0, "through": "6 Zr", "top_eV": 1.53}, {"from": "5 Zr", "site_eV": 1.21, "jump_Å": 0.8, "saddle": "none on the potential"}, {"from": "4 Zr", "site_eV": 0.97, "jump_Å": 1.5, "through": "5 Zr", "top_eV": 1.14}, {"from": "4 Zr", "site_eV": 1.05, "jump_Å": 2.6, "through": "1 Cu, 3 Zr", "top_eV": 2.03}, {"from": "1 Cu, 4 Zr", "site_eV": 1.38, "jump_Å": 1.9, "through": "3 Zr", "top_eV": 1.89}, {"from": "1 Cu, 4 Zr", "site_eV": 1.22, "jump_Å": 2.3, "through": "1 Cu, 3 Zr", "top_eV": 1.76}, {"from": "4 Zr", "site_eV": 0.93, "jump_Å": 1.7, "through": "4 Zr", "top_eV": 1.64}, {"from": "4 Zr", "site_eV": 1.09, "jump_Å": 1.3, "through": "5 Zr", "top_eV": 1.18}, {"from": "4 Zr", "site_eV": 1.16, "jump_Å": 1.8, "through": "1 Cu, 3 Zr", "top_eV": 1.75}, {"from": "1 Cu, 5 Zr", "site_eV": 1.26, "jump_Å": 1.3, "through": "2 Cu, 3 Zr", "top_eV": 1.72}, {"from": "2 Cu, 3 Zr", "site_eV": 1.72, "jump_Å": 2.3, "through": "1 Cu, 3 Zr", "top_eV": 1.84}, {"from": "4 Zr", "site_eV": 0.9, "jump_Å": 1.4, "through": "1 Cu, 4 Zr", "top_eV": 1.45}, {"from": "1 Cu, 4 Zr", "site_eV": 1.47, "jump_Å": 2.0, "through": "1 Cu, 3 Zr", "top_eV": 2.05}]}}}, "cell 3": {"search": "On the potential, 220 starts, 100 shakes of the lower sites and 209 rough paths gave sites at 134 places over 1 Å apart, and 49 saddles. No saddles were found to join 1 of the paths that were refined, which count by their highest points. In its further search for the lowest site, 973 starts had the guest in a host atom's place, and that atom in a hole beside it.", "solution_energy_eV": {"r²SCAN": -5.85, "PBEsol": -5.7, "RPBE": -4.95}, "activation_energy_of_permeation_eV": {"r²SCAN": -3.94, "PBEsol": -3.67, "RPBE": -3.27}, "activation_energy_of_diffusion_eV": {"r²SCAN": 1.91, "PBEsol": 2.04, "RPBE": 1.68}, "r²SCAN": {"lowest_site": {"neighbours_Å": "Zr 2.19, Zr 2.23, Zr 2.27, Zr 2.30, Zr 2.41, Zr 2.46", "charge_e": -1.48, "cell's_moment_μB": {"with_the_guest": 2.93, "glass_alone": 2.84}, "wavenumbers_per_cm": "286, 369, 445", "partial_volume_Å³": -0.2, "estimated_change_at_a_relaxed_volume_eV": 0.0, "host's_largest_move_Å": "Zr 0.31", "without_the_guest": "the glass relaxes back", "atoms_near": "Zr -1.67 1.41 0.14; Zr 1.65 -1.51 0.02; Zr 1.35 1.41 1.17; Zr -1.42 -1.52 -0.98; Zr 0.86 0.84 -2.08; Zr -0.83 -0.93 2.12; Cu 0.82 -1.75 -2.65"}, "highest_saddle": {"neighbours_Å": "Zr 2.04, Zr 2.05, Zr 2.06, Cu 2.07", "charge_e": -1.34, "cell's_moment_μB": {"with_the_guest": 2.42, "glass_alone": 2.84}, "wavenumbers_per_cm": "177, 462, 504", "partial_volume_Å³": 11.1, "estimated_change_at_a_relaxed_volume_eV": -0.01, "host's_largest_move_Å": "Zr 0.34", "without_the_guest": "the glass relaxes back", "atoms_near": "Zr 1.32 1.44 -0.60; Zr 0.04 -1.54 -1.35; Zr -0.87 -0.20 1.85; Cu -1.50 1.11 -0.89; Cu 1.28 -2.03 0.94; Zr -3.06 -1.19 -0.07"}, "total_energies_over_the_lowest_site's_on_the_searches'_settings_eV": {"an_even_sample_of_the_places": [["4 Zr", 0.77], ["1 Cu, 4 Zr", 0.94], ["4 Zr", 1.18], ["1 Cu, 3 Zr", 1.34], ["1 Cu, 4 Zr", 1.71], ["4 Zr", 2.16], ["1 Cu, 3 Zr", 2.07], ["2 Cu, 3 Zr", 2.29], ["4 Zr", 3.31], ["2 Cu, 3 Zr", 3.23]], "one_period_of_the_chain": [{"from": "1 Cu, 4 Zr", "site_eV": 1.73, "jump_Å": 2.2, "through": "1 Cu, 3 Zr", "converged_saddle_eV": 1.92}, {"from": "1 Cu, 5 Zr", "site_eV": 1.43, "jump_Å": 1.8, "through": "3 Zr", "top_eV": 1.49}, {"from": "4 Zr", "site_eV": 0.5, "jump_Å": 1.9, "through": "3 Zr", "top_eV": 1.43}, {"from": "1 Cu, 5 Zr", "site_eV": 1.08, "jump_Å": 1.9, "through": "3 Zr", "top_eV": 1.66}, {"from": "4 Zr", "site_eV": 1.06, "jump_Å": 1.4, "through": "4 Zr", "top_eV": 1.14}, {"from": "4 Zr", "site_eV": 1.14, "jump_Å": 1.4, "through": "4 Zr", "top_eV": 1.34}, {"from": "4 Zr", "site_eV": 1.22, "jump_Å": 1.5, "through": "4 Zr", "top_eV": 1.51}, {"from": "4 Zr", "site_eV": 1.0, "jump_Å": 1.9, "through": "3 Zr", "top_eV": 1.76}, {"from": "5 Zr", "site_eV": 0.79, "jump_Å": 1.6, "through": "4 Zr", "top_eV": 1.42}, {"from": "4 Zr", "site_eV": 1.27, "jump_Å": 1.4, "through": "3 Zr", "top_eV": 1.51}, {"from": "4 Zr", "site_eV": 1.06, "jump_Å": 2.3, "through": "1 Cu, 4 Zr", "top_eV": 1.92}, {"from": "1 Cu, 4 Zr", "site_eV": 1.71, "jump_Å": 1.4, "through": "3 Zr", "top_eV": 2.05}, {"from": "4 Zr", "site_eV": 1.54, "jump_Å": 1.1, "saddle": "none on the potential"}, {"from": "1 Cu, 3 Zr", "site_eV": 1.88, "jump_Å": 1.3, "through": "1 Cu, 3 Zr", "top_eV": 2.0}, {"from": "1 Cu, 4 Zr", "site_eV": 1.76, "jump_Å": 0.7, "saddle": "none on the potential"}, {"from": "4 Zr", "site_eV": 1.38, "jump_Å": 1.4, "through": "1 Cu, 3 Zr", "top_eV": 1.89}]}}}}, "doubts": ["Some of these results are doubtful; see the notes after them."], "notes_on_the_results": {"doubts": ["In cell 2, at the lowest site one of the host's Cu atoms has moved 2.4 Å, to another place. The search can miss lower sites of that sort, and the way to this one wasn't calculated."]}, "run_times": ["r²SCAN relaxation of the glass alone, in VASP, 3 runs (100 atoms): 578 to 1,160 s each on 16 vCPUs (AMD EPYC).", "a map of the guest's sites and hops on the learned potential PET-MAD-S 1.6, 3 runs (101 atoms): 2,862 to 4,851 s each on 32 vCPUs (AMD EPYC).", "r²SCAN single points, relaxations and vibrations at the guest's sites, in VASP, 6 runs (101 atoms): 1,923 to 7,693 s each on 32 vCPUs (AMD EPYC, Intel Xeon).", "final r²SCAN single point without spin, in VASP, 10 runs (100 to 101 atoms): 1,663 to 2,877 s each on 32 vCPUs (AMD EPYC, Intel Xeon).", "final r²SCAN single point with spin, in VASP, 8 runs (100 to 101 atoms): 3,897 to 10,500 s each on 32 vCPUs (AMD EPYC, Intel Xeon).", "r²SCAN single points with and without spin, in VASP, 7 runs (101 atoms): 1,107 to 1,644 s each on 16 vCPUs (AMD EPYC, Intel Xeon).", "final PBEsol single point without spin, in VASP, 10 runs (100 to 101 atoms): 420 to 800 s each on 32 vCPUs (AMD EPYC, Intel Xeon).", "final RPBE single point without spin, in VASP, 10 runs (100 to 101 atoms): 682 to 1,135 s each on 32 vCPUs (AMD EPYC, Intel Xeon).", "r²SCAN relaxation of the glass with its guest taken out, in VASP, 9 runs (100 atoms): 1,200 to 3,140 s each on 16 vCPUs (AMD EPYC, Intel Xeon).", "r²SCAN single points, saddles and vibrations along the guest's chains of hops, in VASP, 3 runs (101 atoms): 12,325 to 20,748 s each on 32 vCPUs (AMD EPYC).", "the guest in the host's atoms' places, on the learned potential PET-MAD-S 1.6, 3 runs (101 atoms): 1,938 to 2,295 s each on 32 vCPUs (AMD EPYC).", "r²SCAN single points of the guest's gas or crystal, in VASP (2 atoms): 526 s on 16 vCPUs (AMD EPYC).", "PBEsol single points of the guest's gas or crystal, in VASP (2 atoms): 488 s on 16 vCPUs (AMD EPYC).", "RPBE single points of the guest's gas or crystal, in VASP (2 atoms): 416 s on 16 vCPUs (AMD EPYC)."]}